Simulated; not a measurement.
{"formula": "OsOCl3", "space_group": "P4_2/mnm", "property": "relaxed structure and formation energy", "method": {"name": "r²SCAN+rVV10", "program": "our DFT code", "known_error": "On crystals of molecules or chains in our tests, it missed measured formation enthalpies by 0.07 eV per atom and volumes by 3% on average. Its competing phases and elements may have used any of our builds. Put on one zero, their energies agreed within 0.13 meV per atom in nine of ten, but about one magnetic run in fifty ended in another state."}, "notes": ["A learned potential took the relaxation's first steps, and DFT finished it. No distortion of lower symmetry was looked for, except any that an order of spins or orbitals brings, so the crystal may be unstable against one.", "The values with spin–orbit coupling rest on a further run, with no atom moved and the spins started along c. All the others leave it out. In our tests on six compounds, our DFT code and VASP differed by 0.01 eV per atom on average in the coupling's effect on the formation energy.", "The hull is built from a list of measured and predicted phases of these elements, in the same method. Most of those were relaxed by a learned potential and then loosely by DFT, which in a few left the potential's cell as it was.", "In our tests the cohesive energies of 22 transition metals missed by 0.4 eV per atom on average, and a compound carries its elements' errors in proportion.", "A label such as Cl1 counts that element's sites, in the structure's order.", "The formation energy is relative to hcp Os, O₂ molecules and Cl₂ molecules.", "Our list of phases has no other structure of this formula, so none was compared.", "Its gap is called direct or indirect in the zone of the magnetic cell, which is twice as large as the crystal's primitive cell and folds its bands.", "Without a U, the gap in r²SCAN+rVV10 of a compound with moments on an open d shell can be several times too narrow.", "The magnetic orders were compared without spin–orbit coupling, which is strong on Os, and can change which is lowest.", "r²SCAN+rVV10 can choose the wrong magnetic order, or give one to a crystal that really has none."], "caution": "Some of these results are doubtful; see the notes after them.", "structure": {"cell": {"a": 10.562, "c": 3.703}, "sites": [["Os", "4f", 0.1225, 0.1225, 0], ["O", "4g", 0.3812, 0.6188, 0], ["Cl", "4g", 0.1084, 0.8916, 0], ["Cl", "8i", 0.1099, 0.3355, 0]], "relaxed_in": "r²SCAN+rVV10", "before_relaxation": {"source": "a guess, made by putting other elements into another crystal's structure, and relaxing or resizing it with learned potentials", "space_group": "P4_2/mnm", "cell": {"a": 11.138, "c": 3.648}, "sites": [["Os", "4f", 0.1168, 0.1168, 0], ["O", "4g", 0.3871, 0.6129, 0], ["Cl", "4g", 0.1038, 0.8962, 0], ["Cl", "8i", 0.1096, 0.3212, 0]]}}, "values": {"formation_energy_eV_per_atom": -0.817, "energy_above_hull_meV_per_atom": 0, "cohesive_energy_eV_per_atom": 3.89, "band_gap_eV": 0.31, "gap_is_direct": false, "least_direct_gap_eV": 0.34, "density_g_per_cm3": 5.03, "volume_Å3_per_atom": 20.65, "magnetic_order": "antiferromagnetic", "kind_of_order_is_decided_in_this_method": true, "net_moment_μB_per_formula_unit": 0.0, "formation_energy_with_spin_orbit_eV_per_atom": -0.827, "band_gap_with_spin_orbit_eV": 0.21, "dimensions_of_bonding": 1, "is_polar": false, "nearest_neighbours_Å": {"Os–O": 1.85, "Os–Cl": 2.25}, "neighbours": {"Os": "2 O at 1.85 Å (177° apart) and 4 Cl (2 at 2.25 and 2 at 2.44 Å) [OsO₂Cl₄ octahedron, angles 83 to 97°]", "O": "2 Os at 1.85 Å (177° apart)", "Cl1": "2 Os at 2.44 Å (97° apart)", "Cl2": "1 Os at 2.25 Å"}, "shortest_distances_of_other_pairs_Å": {"Os–Os": 3.66}, "lowest_mixture_of_other_formulas": [{"formula": "OsCl5", "space_group": "P-1", "share_of_atoms": 0.72, "formation_energy_eV_per_atom": -0.674, "structure_is_from": "OQMD"}, {"formula": "Os2O5", "space_group": "C2/c", "share_of_atoms": 0.28, "formation_energy_eV_per_atom": -1.124, "structure_is_from": "OQMD"}], "energy_above_that_mixture_meV_per_atom": -17}, "notes_on_the_results": {"notes": ["Through its 2 O and 4 Cl, Os shares an edge with 1 Os, and corners with 2 Os (Os–O–Os 177°).", "The strongest bonds, judged by their lengths, form chains, and the shortest contact between those is Cl–Cl at 3.49 Å.", "In its magnetic order, a distortion shifts atoms by up to 0.03 Å, which is averaged out in the structure that is given.", "Spin–orbit coupling changes the gap by at most a third, and on average narrows the direct gaps by under a third of the least one, so the bands are taken not to be inverted by it. Its band edges weren't searched for again with spin–orbit coupling, so its gap with that may be too wide."]}, "run_times": {"relaxation_and_ground_state": ["The learned potential PET-MAD, first guess at the structure, which DFT may not use (20 atoms): 11 s on 4 vCPUs (Intel Xeon).", "Our DFT code, r²SCAN+rVV10 single point, 4 runs (20 atoms): from 14 s (24 k-points, spin-polarised) to 52 s (32 k-points, spin-polarised) on 4 vCPUs (Intel Xeon), summing to 1.7 min.", "Our DFT code, r²SCAN+rVV10 single point, 11 runs (spin-polarised, light settings): from 6 s (20 atoms, 108 k-points) to 43 s (40 atoms, 54 k-points) on 16 vCPUs, summing to 3.6 min.", "Our DFT code, r²SCAN+rVV10 relaxation, 11 runs (spin-polarised): from 15 s (20 atoms, 90 k-points, 7 steps) to 3.4 min (40 atoms, 175 k-points, 4 steps) on 16 vCPUs, summing to 9.8 min.", "Our DFT code, r²SCAN+rVV10 single point with band energies, 3 runs (40 atoms, spin-polarised): from 36 s (16 k-points, bands at 13 k-points) to 97 s (54 k-points, bands at 39 k-points) on 16 vCPUs (Intel Xeon), summing to 3.3 min.", "Our DFT code, r²SCAN+rVV10+SOC single point with band energies (40 atoms, 16 k-points, bands at 13 k-points): 1.8 min on 16 vCPUs (Intel Xeon).", "Together these used 5.1 vCPU-hours."]}}